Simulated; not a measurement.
{"formula": "CuMgPtO4", "space_group": "Imma", "property": "dielectric response", "method": {"name": "PBEsol+U (U = 7 eV on Cu) perturbation theory, at 0 K", "program": "dft", "known_error": "In our tests of PBEsol on magnetic insulators, nearly all with a U, the electronic permittivity was typically 17% above the measured one (17 crystals, whose mean errors ran from 5 to 40%), and the static one typically 15% off, mostly too high, and at worst by about 43% (19, many measured at room temperature)."}, "notes": ["HSE06, or a U, can also open a gap in a crystal that is really a metal, and an insulator's response then doesn't apply to it.", "The remaining notes are on the crystal's structure and ground state.", "r²SCAN binds monovalent Cu in oxides too weakly against divalent Cu and the metal, by about 0.1 eV for each Cu atom in our test against measurement. So it makes Cu₂O unstable against CuO and Cu, though the real one is stable.", "The ground state's band edges weren't searched for again with spin–orbit coupling, so its gap with that may be too wide. The ground state's two gaps alone don't show whether spin–orbit coupling has inverted the bands.", "Without a U, r²SCAN can turn an insulating oxide or halide with moments into a metal.", "r²SCAN can give a metal moments that are too large, or that the real one lacks, and can choose the wrong order."], "caution": "Some of these results are doubtful; see the notes after them.", "structure": {"cell": {"a": 5.967, "b": 5.962, "c": 8.702}, "sites": [["Cu", "4e", 0, 0.25, 0.6475], ["Mg", "4c", 0.25, 0.25, 0.25], ["Pt", "4a", 0, 0, 0], ["O", "8h", 0, 0.0127, 0.2312], ["O", "8i", 0.2305, 0.25, 0.0107]], "relaxed_in": "r²SCAN", "starting_structure": "a calculated one, made by putting other elements into a structure from the Materials Project or the Crystallography Open Database and relaxing it with the learned potential PET-OMat"}, "values": {"static_permittivity": null, "electronic_permittivity": null, "ionic_permittivity": null, "refractive_index": null, "principal_refractive_indices": null, "birefringence": null, "reflectance_below_the_gap": null, "electronic_polarisability_Å3_per_formula_unit": null, "static_permittivity_tensor": null, "electronic_permittivity_tensor": null, "born_charges_e": null, "infrared_active_frequencies_cm-1": null, "permittivity_that_each_adds": null, "other_optical_frequencies_cm-1": null, "highest_polar_longitudinal_frequency_cm-1": null}, "ground_state": {"method": "r²SCAN", "program": "dft", "energy_above_hull_meV_per_atom": 72, "magnetic_order": "antiferromagnetic"}, "notes_on_the_results": {"notes": ["No permittivity is given. In r²SCAN the gap is under 0.3 eV, so the crystal was relaxed again in PBEsol+U, with a U of 7 eV on Cu. These results are for that crystal, and the structure that is given is the one from which it began. The new cell is 0.4% larger. In PBEsol+U the crystal has no gap, so it screens a steady field completely.", "The crystal has no gap in r²SCAN, and a separate run found one of 2.10 eV in HSE06. That gap is without spin–orbit coupling, which could narrow or close it.", "The remaining notes are on the crystal's structure and ground state.", "Started from a learned potential's guess instead, DFT relaxes the crystal into another form, with space group Imma and 10.74 Å³ per atom, which is 14 meV per atom lower, and which the energy above the hull doesn't count."]}, "run_times": {"this_property": ["PBEsol+U single point, 2 runs (28 atoms, 32 k-points, spin-polarised): 29 to 32 s each on 4 vCPUs (Intel Xeon).", "PBEsol+U single point (28 atoms, 288 k-points, spin-polarised): 79 s on 16 vCPUs (Intel Xeon).", "PBEsol+U search for the lowest filling of the orbitals (28 atoms, 15 k-points, spin-polarised, light settings): 4.7 min on 4 vCPUs (Intel Xeon).", "PBEsol+U relaxation (28 atoms, 147 k-points, spin-polarised, 6 steps): 2.5 min on 16 vCPUs (Intel Xeon).", "PBEsol+U single point with band energies (28 atoms, 288 k-points, bands at 232 k-points, spin-polarised): 2.2 min on 16 vCPUs (Intel Xeon).", "Together these used 2.0 vCPU-hours."]}}